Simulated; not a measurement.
{"formula": "Au6In2Sn", "space_group": "C2/m", "property": "orbital make-up of the electronic states", "method": {"name": "r²SCAN, with Löwdin's projections of the states", "program": "our DFT code", "known_error": "In our tests on 61 crystals, our DFT code and VASP agreed within 0.05 eV on a centre and 1 point on a share nine times in ten, but another choice of orbitals often changes a share by 10 to 60% of itself, and typically moves a centre by 0.1 eV, or by 0.3 for an early metal's d and 0.7 for a metal's p."}, "notes": ["Our DFT code projects the states on free atoms' orbitals, made orthogonal by Löwdin's method, and our own script averages over energy, so counts and shares are approximate.", "A shell's centre is the mean energy of the middle 80% of its filled states, over all its element's atoms, and its marks are the means around their 10% and 90% points. Its count includes its share of the bonds, so a formally empty shell has one too.", "Energies are from the Fermi level, and states are counted down to −12 eV, or −17 for In 5s, In 5p, Sn 5s and Sn 5p. A shell may have gaps between its marks, so its centre is a mean and needn't be a level. Weight in a distant band can pull a mark far out, and the centre too.", "Densities of states are of both spins, and are converged to about 5%, except beside narrow peaks and in dips. Those at the Fermi level are averaged over about 0.1 eV, so beside a steep edge they take in its tail.", "The rest of the states lies in shells that aren't named, such as most elements' outer s, or in no orbital, as between the atoms. Most metals' empty p shells aren't projected on, so their neighbours' counts and shares take in part of that weight.", "These states are calculated without spin–orbit coupling, which would split Au 5d, In 5p and Sn 5p."], "structure": {"cell": {"a": 4.897, "b": 17.069, "c": 4.901, "beta": 118.35}, "sites": [["Au", "4i", 0.3345, 0, 0.1661], ["Au", "8j", 0.1663, 0.1648, 0.332], ["In", "4g", 0, 0.3291, 0], ["Sn", "2c", 0, 0, 0.5]], "relaxed_in": "r²SCAN", "starting_structure": "a calculated one from the Alexandria database"}, "values": {"filled_shells": {"Au 5d": {"electrons_per_atom": 9.7, "centre_eV": -4.58, "lower_mark_eV": -6.1, "upper_mark_eV": -3.0}, "In 5s": {"electrons_per_atom": 1.3, "centre_eV": -5.84, "lower_mark_eV": -8.7, "upper_mark_eV": -1.1}, "In 5p": {"electrons_per_atom": 2.2, "centre_eV": -3.9, "lower_mark_eV": -7.5, "upper_mark_eV": -0.6}, "Sn 5s": {"electrons_per_atom": 1.7, "centre_eV": -7.28, "lower_mark_eV": -10.0, "upper_mark_eV": -1.2}, "Sn 5p": {"electrons_per_atom": 2.7, "centre_eV": -4.04, "lower_mark_eV": -7.2, "upper_mark_eV": -0.7}}, "states_at_the_fermi_level_per_eV_per_atom": 0.29, "mean_states_per_eV_per_atom_in_ranges_from_the_fermi_level": {"−1.5 to 0 eV": 0.33, "−0.3 to 0 eV": 0.29, "0 to 0.3 eV": 0.29, "0 to 1.5 eV": 0.29}, "shares_at_the_fermi_level_percent": {"In 5p": 28, "Au 5d": 17, "Sn 5p": 13, "In 5s": 9, "Sn 5s": 4, "the rest": 28}, "states_at_the_fermi_level_per_eV_per_atom_of_its_element": {"Au 5d": 0.075, "In 5s": 0.11, "In 5p": 0.37, "Sn 5s": 0.11, "Sn 5p": 0.35}}, "ground_state": {"method": "r²SCAN", "program": "our DFT code", "energy_above_hull_meV_per_atom": 39, "magnetic_order": "none"}, "notes_on_the_results": {"notes": ["Within 1.5 eV of the Fermi level the density of states, per eV and atom and averaged over about 0.1 eV, is highest (0.39) at −1.30 eV. Within 1.5 eV of the Fermi level it is lowest (0.27) at +0.90 eV."]}, "run_times": {"this_property": ["Our DFT code, r²SCAN single point with density of states (9 atoms, 648 k-points, 3,840-point k-mesh for the density of states): 75 s on 16 vCPUs (AMD EPYC)."]}}